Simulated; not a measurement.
{"formula": "KCuRuF6", "space_group": "C2", "property": "Mössbauer parameters", "of": {"nucleus": "99Ru"}, "method": {"name": "r²SCAN", "program": "dft", "known_error": "In our tests its isomer shifts missed 11 measured ones by 0.06 mm/s on average, of a range of 1.9."}, "notes": ["The parameters are for atoms at rest. Velocities are for the γ ray of 89.4 keV. The coupling is eQVzz, for the excited level's tabulated quadrupole moment Q of +231 mb (Stone, IAEA, INDC(NDS)-0833, 2021).", "The hyperfine field rests on the calculated magnetic order, leaves out its orbital and dipolar parts, which can be as large, and isn't given as a value. In our tests on two oxides, with parallel spins, it was 0.9 and 2.9 times the measured one.", "The isomer shift is against Ru metal, from the density at the nucleus by a straight line that is fitted to the measured shifts of 11 sites. Four of those are complex ions, which we calculated in salts of our own choice. We haven't compared this nucleus's calculated couplings with measured ones.", "The gradients are those of the magnetic state, whose order, uneven filling of the orbitals or slight distortion can give a site a gradient or an asymmetry that the structure's symmetry forbids.", "The gradient at Ru depends on how its open d shell is filled, which spin–orbit coupling, left out here, can change. In our tests on four salts of Fe with nearly degenerate d orbitals, the splittings were mostly 1.6 to 3 times too large.", "The remaining notes are on the crystal's structure and ground state.", "r²SCAN can choose the wrong magnetic order, or give one to a crystal that really has none."], "caution": "The crystal's structure or ground state is in some doubt; see the notes after the results.", "structure": {"cell": {"a": 5.593, "b": 8.99, "c": 5.693, "beta": 92.37}, "sites": [["K", "2a", 0, 0, 0], ["Cu", "2b", 0, 0.6849, 0.5], ["Ru", "2b", 0, 0.3458, 0.5], ["F", "4c", 0.1344, 0.5169, 0.6899], ["F", "4c", 0.1537, 0.2016, 0.7088], ["F", "4c", 0.1891, 0.8354, 0.6684]], "relaxed_in": "r²SCAN", "starting_structure": "a calculated one from the Alexandria database"}, "values": {"sites": {"Ru": {"isomer_shift_mm_per_s": -0.69, "quadrupole_coupling_mm_per_s": -1.49, "Vzz_1e21_V_per_m2": -19.3, "asymmetry": 0.1, "Vzz_axis": "towards a neighbouring F", "contact_hyperfine_field_T": null}}}, "ground_state": {"method": "r²SCAN", "program": "dft", "energy_above_hull_meV_per_atom": 52, "magnetic_order": "ferromagnetic", "kind_of_order_is_decided_in_this_method": false}, "notes_on_the_results": {"notes": ["At Ru the calculation gives a contact hyperfine field of −26.3 T, counted as positive along the crystal's net spin moment.", "By Löwdin's projections, Ru's d orbitals hold 6.17 electrons, and dxy + dx²−y² − (dxz + dyz)/2 − dz² is −0.65, with z along the axis of Vzz. These counts move charge from anions to cations, so they compare only between sites with like neighbours, and to about 0.03 electron. A positive imbalance makes Vzz more positive, but uneven p orbitals, which aren't counted, often outweigh it.", "The remaining notes are on the crystal's structure and ground state.", "The crystal's relaxation began in space group P312 with 9 atoms in the primitive cell, and didn't keep that symmetry.", "The magnetic order is undecided, since the lowest states are too close to rank with confidence.", "Without a U, the gap in r²SCAN of a compound with moments on an open d shell can be several times too narrow.", "The ground state leaves out spin–orbit coupling, which is strong on Ru, and can change or remove the moments, and with them the order and any gap."]}, "run_times": {"this_property": ["r²SCAN single point with electric field gradients (9 atoms, 288 k-points, spin-polarised): 29 s on 16 vCPUs (Intel Xeon).", "r²SCAN single point (9 atoms, 288 k-points, spin-polarised): 37 s on 16 vCPUs (Intel Xeon).", "Together these used 18 vCPU-minutes."]}}